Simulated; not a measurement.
{"formula": "La2ZnTiO6", "space_group": "P2_1/c", "property": "quasiparticle band gap", "method": {"name": "G₀W₀ from r²SCAN with the DFT code's correction for the incomplete basis and the self-energy's off-diagonal terms, without phonons or spin–orbit coupling, but for the values that name the coupling", "program": "The DFT code, with the basis correction and the off-diagonal terms from", "known_error": "In our tests on 28 compounds of Ti, V or Cr, G₀W₀ from r²SCAN with the basis correction and the self-energy's diagonal alone missed 9 measured band gaps by 0.3 eV on average (by 6% in the median) and by 0.9 at worst, and was too wide in 7 and too narrow in 2. It lay from 0.27 eV below to 2.61 eV above the 19 measured optical gaps, which excitons can lower, and differed from them by 32% in the median. Spin–orbit coupling was included in 24 of those tests."}, "notes": ["For the gap with spin–orbit coupling, each band edge is moved as the coupling moves it in r²SCAN.", "Excitons absorb light below this gap: by some tens of meV in a covalent semiconductor, by up to several tenths of an eV in an oxide, and by 1 to 4 eV where molecular ions or separate groups, such as NO₂⁻ or VO₄³⁻, hold them.", "Coordinates of k are in the reciprocal axes of the conventional cell."], "caution": "Some of these results are doubtful; see the notes after them.", "values": {"band_gap_eV": 4.93, "gap_type": "direct, or nearly so", "valence_top_at": "zone-boundary point k = (0.5, 0, 0)", "conduction_bottom_at": "zone-boundary point k = (0.5, 0, 0)", "least_direct_gap_eV": 4.93, "numerical_error_eV": 0.26, "quasiparticle_weight_at_valence_top": 0.77, "quasiparticle_weight_at_conduction_bottom": 0.75, "gap_between_the_same_states_in_r²SCAN_eV": 3.4, "gap_between_the_same_states_with_bare_exchange_eV": 16.1, "band_gap_with_spin_orbit_eV": 4.92, "least_direct_gap_with_spin_orbit_eV": 4.92}, "measured": ["Measured: band gap 3.9 eV (powder, diffuse reflectance)."], "structure": {"cell": {"a": 5.568, "b": 5.629, "c": 9.651, "beta": 125.17}, "sites": [["La", "4e", 0.2572, 0.0387, 0.7492], ["Zn", "2a", 0, 0, 0], ["Ti", "2d", 0.5, 0, 0.5], ["O", "4e", 0.1773, 0.0205, 0.2588], ["O", "4e", 0.2628, 0.7023, 0.0421], ["O", "4e", 0.3433, 0.2192, 0.0446]], "relaxed_in": "r²SCAN", "starting_structure": "a measured one from the Crystallography Open Database"}, "ground_state": {"method": "r²SCAN", "program": "dft", "energy_above_hull_meV_per_atom": 0, "band_gap_eV": 3.36, "magnetic_order": "none"}, "notes_on_the_results": {"notes": ["Other k-points, in another valley or along a flat band, lie so near an edge in energy that whether the gap is direct is too close to tell. Taken at face value, the conduction band is 0.01 eV higher at Γ than at the zone-boundary point k = (0.5, 0, 0).", "In r²SCAN the conduction-band bottom is at Γ, where G₀W₀'s band is too near its own bottom to tell which is lower.", "On 32 k-points, with the screening and the empty bands cut off at 100 eV, G₀W₀'s gap is an unconverged 5.04 eV between the two states that form the edges with the basis correction, but before the bands mix. Extrapolating the mesh, from 8 and 32 points, changes that by −0.01 eV. The DFT code's own correction for the incomplete basis, taken from two further runs on that finer mesh, one without it and one with it and with the program's own choice of bands and screening cutoff, changes it by +0.04 eV. The self-energy's off-diagonal terms, which let the bands mix, are from one more run on that mesh, with more bands, and change the gap by −0.14 eV. The numerical error is about ±0.26 eV, mostly from the basis. The basis's share of that error isn't measured for this crystal, but is taken as 40% of the correction, and at least 0.25 eV. That of the mixing is taken as 1% of the gap.", "r²SCAN can mix the empty f levels of La with the d levels, which the off-diagonal terms can undo.", "The weights Z, the gaps between the same states and any remark on the bands' order are for the states before they mix.", "The compact d and f levels of La, Ti and Zn converge very slowly with the basis in GW, so where they form a band edge, the gap rests on the DFT code's correction for that basis, and may be off by a few tenths of an eV. Its accuracy isn't established for Ti and Zn, where the error may be larger.", "Spin–orbit coupling changes r²SCAN's gap by under 0.02 eV.", "The quasiparticle equation is linearised, but for the off-diagonal terms' effect, which is the difference between its roots with and without them. The weights Z are from the runs without the basis correction.", "The DFT code gives the quasiparticle levels and their correction for the basis, and our own scripts extrapolate them in k-points and interpolate them onto a denser mesh of k-points."]}, "run_times": {"this_property": ["G₀W₀@r²SCAN quasiparticle energies with their ground state (20 atoms, 8 k-points, 643 bands, 100 eV screening cutoff): 76 s on 4 vCPUs (AMD EPYC).", "G₀W₀@r²SCAN quasiparticle energies with their ground state (20 atoms, 32 k-points, 643 bands, 100 eV screening cutoff): 85 s on 16 vCPUs (AMD EPYC).", "r²SCAN single point with band energies (20 atoms, 36 k-points, bands at 8 k-points): 12 s on 4 vCPUs (AMD EPYC).", "G₀W₀@r²SCAN quasiparticle energies without the basis correction, with their ground state (20 atoms, 32 k-points, 643 bands, 100 eV screening cutoff): 2.2 min on 4 vCPUs (Intel Xeon).", "G₀W₀@r²SCAN quasiparticle energies with the basis correction, with their ground state (20 atoms, 32 k-points, 478 bands, 100 eV screening cutoff): 2.3 min on 4 vCPUs (Intel Xeon).", "G₀W₀@r²SCAN quasiparticle energies with the basis correction and off-diagonal terms, with their ground state (20 atoms, 32 k-points, 604 bands, 100 eV screening cutoff): 58 min on 4 vCPUs (Intel Xeon).", "r²SCAN+SOC single point with band energies (20 atoms, 36 k-points, with a search for the band edges over many further k-points): 23 s on 16 vCPUs (AMD EPYC).", "Together these used 4.7 vCPU-hours."]}}